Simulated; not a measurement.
{"formula": "K3LiPu2O9", "space_group": "P-3m1", "property": "refractive index and optical absorption", "method": {"name": "r²SCAN by independent particles, moved to HSE06's gap, without excitons, local fields, phonons or spin–orbit coupling", "program": "dft", "known_error": "We have no test on magnets, and in our tests on 54 other crystals with direct gaps over 1.2 eV, it missed the refractive index measured below the gap by 3% on average."}, "notes": ["In a magnet one shift for all transitions is crude, and those within an ion's own shell, which colour many such crystals, are missing. With Pu, spin–orbit coupling could lower the edge by anything from almost nothing to about 1.2 eV, and no value from this spectrum is corrected for that. If p, d or f levels of Pu form a band edge, spin–orbit coupling mixes them, which can brighten a weak or forbidden transition, though not one that parity forbids, and can shrink the spread between polarisations. r²SCAN misplaces the f levels of Pu, so the transitions from or to them are unreliable.", "Spin–orbit coupling, which is left out, splits a partly filled f shell, and may change the gap and this spectrum markedly.", "The onsets share the error of HSE06's gap. We have no test on such magnets, and in our tests on four magnetic dioxides of actinides HSE06 missed the measured gap by 0.3 eV on average.", "The remaining notes are on the crystal's structure and ground state.", "A partly filled 5f shell has several states in r²SCAN, and a calculation can end in one that is up to 0.1 eV per atom above the lowest, with another gap and another ranking of the magnetic orders.", "r²SCAN puts the filled 5f levels of plutonium too high and the empty ones too low, so the real gap may be much wider than r²SCAN's, as it was by 1.5 to 2 eV in our tests of three dioxides.", "With spin–orbit coupling a gap in r²SCAN is usually too narrow, so it needn't be nearer the real one than the gap without.", "r²SCAN can choose the wrong magnetic order, or give one to a crystal that really has none."], "caution": "The crystal's structure or ground state is in some doubt; see the notes after the results.", "structure": {"cell": {"a": 5.882, "c": 7.246}, "sites": [["K", "1a", 0, 0, 0], ["K", "2d", "1/3", "2/3", 0.348], ["Li", "1b", 0, 0, 0.5], ["Pu", "2d", "1/3", "2/3", 0.8297], ["O", "3e", 0.5, 0, 0], ["O", "6i", 0.1781, 0.8219, 0.6806]], "relaxed_in": "r²SCAN", "starting_structure": "a calculated one from the Alexandria database"}, "values": {"refractive_index_at_long_wavelengths": 2.24, "electronic_permittivity": 5.0, "refractive_index_at_589_nm": 2.42, "refractive_index_at_589_nm_by_polarisation": {"across c": 2.4, "along c": 2.46}, "birefringence_at_long_wavelengths": 0.035, "birefringence_at_589_nm": 0.059, "abbe_number": null, "onset_of_direct_absorption_at_1_per_μm_eV": 2.73, "onset_above_band_gap_eV": 0.02, "onset_of_direct_absorption_at_10_per_μm_eV": 3.01, "direct_absorption_at_589_nm_per_μm": 0, "efficiency_of_an_ideal_solar_cell_0.5_μm_thick_by_direct_absorption_percent": 8.2}, "ground_state": {"method": "r²SCAN", "program": "dft", "energy_above_hull_meV_per_atom": 44, "magnetic_order": "antiferromagnetic"}, "notes_on_the_results": {"notes": ["Every transition is moved up by 1.14 eV, which makes the least direct gap 2.71 eV, as in HSE06. That is also its band gap.", "The transition across r²SCAN's least direct gap, at A, is weak: its Kane energy 2|p|²/m is 0.09 eV, as a mean over polarisations (0.03 across c and 0.20 along c). Several states lie at each end, and the Kane energy is summed over those at one end. No transition at that point up to 3.0 eV higher has a mean Kane energy of 1 eV.", "Some polarisation reaches 1 per μm at 2.71 eV, and at 2.79 eV all of them do, a spread of 0.09 eV. By axis, it is first reached at 2.79 eV across c and 2.71 eV along c.", "Up to 10 eV, the mean ε₂, smoothed by 0.1 eV, has peaks of 6.3 at 3.5 eV, 6.6 at 5.9 eV and 6.9 at 7.8 eV.", "The mean index rises by 0.2164 from 656 to 486 nm, for an Abbe number of 6.6, which doesn't count, since the crystal absorbs at or near those wavelengths.", "Sunlight (AM1.5G) offers 3.9 mA/cm² above the band gap of 2.71 eV, of which a film 500 nm thick on a mirror, with no reflection at its front, absorbs 3.7. With only the radiative loss of a perfect absorber with that gap, a film's efficiency would be 8.2%.", "The remaining notes are on the crystal's structure and ground state.", "The ground state's moments on plutonium are the spins alone, without the orbital moments that spin–orbit coupling brings. The real moments on plutonium, and their order, may be quite different, or they may vanish."]}, "run_times": {"this_property": ["HSE06 single point with band energies (15 atoms, 36 k-points, bands at 3 k-points, spin-polarised): 2.8 min on 16 vCPUs (Intel Xeon).", "PBEsol+U single point, 2 runs (15 atoms, 18 k-points, spin-polarised): 12 to 20 s each on 4 vCPUs (Intel Xeon).", "PBEsol+U search for the lowest filling of the orbitals (15 atoms, 18 k-points, spin-polarised, light settings): 14 s on 4 vCPUs (Intel Xeon).", "HSE06 single point (15 atoms, 36 k-points, spin-polarised): 84 s on 16 vCPUs (Intel Xeon).", "r²SCAN single point with independent-particle optics, 2 runs (15 atoms, 240 k-points, spin-polarised): 24 s (1 k-point for the optics, 46 empty bands) and 5.8 min (71 empty bands, k·p interpolation between the k-points) on 16 vCPUs.", "Together these used 2.8 vCPU-hours."]}}